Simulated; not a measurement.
{"formula": "CaPb2S3", "space_group": "Immm", "property": "effective masses", "method": {"name": "r²SCAN+rVV10 without spin–orbit coupling or phonons, as the bare bands' conductivity masses, averaged over each edge's carriers at 300 K", "program": "The DFT code and BoltzTraP2 26.3.1", "known_error": "Without spin–orbit coupling, masses in compounds of Tl, Pb, Bi, Po or At can be far off, and in our tests on two lead chalcogenides were about four times the measured ones or more."}, "notes": ["A carrier's mass is the harmonic mean over directions.", "The distance to the next band is the least at one k-point, among the states within 0.1 eV of the edge.", "Spin–orbit coupling on its heavy atoms can change the masses markedly.", "Coordinates of k are in the reciprocal axes of the conventional cell.", "The remaining notes are on the crystal's structure and ground state.", "Without spin–orbit coupling, the gap in r²SCAN+rVV10 of a compound of Pb, Bi or Po can be far wider than the real one, as it is in PbTe and Bi₂Te₃.", "With spin–orbit coupling a gap in r²SCAN+rVV10 is usually too narrow, so it needn't be nearer the real one than the gap without."], "structure": {"cell": {"a": 4.127, "b": 5.865, "c": 12.502}, "sites": [["Ca", "2a", 0, 0, 0], ["Pb", "4i", 0, 0, 0.3329], ["S", "2d", 0.5, 0, 0.5], ["S", "4j", 0.5, 0, 0.1567]], "relaxed_in": "r²SCAN+rVV10", "starting_structure": "a calculated one from the Alexandria database"}, "values": {"electron_mass_mₑ": 0.33, "electron_masses_by_direction_mₑ": {"along b": 0.2, "along c": 0.37, "along a": 0.66}, "electron_density_of_states_mass_mₑ": 0.59, "effective_density_of_conduction_states_at_300_K_per_cm3": 1.1e+19, "conduction_bottom_at": "zone-boundary point k = (0.5, 0.5, 0)", "distance_to_the_next_conduction_band_eV": 0.77, "hole_mass_mₑ": 0.31, "hole_masses_by_direction_mₑ": {"along b": 0.2, "along a": 0.38, "along c": 0.47}, "hole_density_of_states_mass_mₑ": 0.49, "effective_density_of_valence_states_at_300_K_per_cm3": 8.7e+18, "valence_top_at": "near k = (0, 0.55, 0)", "distance_to_the_next_valence_band_eV": 0.79}, "ground_state": {"method": "r²SCAN+rVV10", "program": "dft", "energy_above_hull_meV_per_atom": 15, "magnetic_order": "none"}, "run_times": {"this_property": ["r²SCAN+rVV10 single point with band energies, 2 runs (6 atoms, 64 k-points): 4 s (bands at 1 k-point) and 13 s (bands at 65 k-points) on 4 vCPUs (Intel Xeon).", "r²SCAN+rVV10 single point with band energies, 5 runs (6 atoms, 64 k-points): from 5 s (bands at 320 k-points) to 14 s (bands at 248 k-points) on 16 vCPUs (Intel Xeon), summing to 47 s.", "BoltzTraP2, band interpolation and Boltzmann transport (6 atoms, 3 bands, 758 irreducible k-points): 39 s on 4 vCPUs (AMD EPYC).", "Together these used 16 vCPU-minutes."]}}